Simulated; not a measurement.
{"formula": "VW2Mo", "space_group": "Fm-3m", "property": "Bader charges", "method": {"name": "r²SCAN, with Bader's analysis of the density", "program": "our DFT code", "known_error": "In our tests on over 100 crystals, our DFT code's and VASP's mean charges of an element differed by 0.01 e in the median, and by about 0.3 e at most, in perchlorates, where our DFT code's match a calculation with all the electrons."}, "notes": ["A Bader charge is not an oxidation state: in a salt it's usually smaller, and in an alloy it also counts how the atoms share the space.", "Our own script averages the atoms' charges, and gives any maximum of the density on a bond between two like atoms of a non-metal or metalloid to those atoms.", "Electrons between the atoms, as in an electride, count as an atom's unless the density has a maximum there.", "The values leave out spin–orbit coupling."], "caution": "The crystal's structure or ground state is in some doubt; see the notes after the results.", "structure": {"cell": {"a": 6.23}, "sites": [["V", "4a", 0, 0, 0], ["W", "8c", 0.25, 0.25, 0.25], ["Mo", "4b", 0.5, 0.5, 0.5]], "relaxed_in": "r²SCAN", "starting_structure": "a calculated one from the Alexandria database"}, "values": {"mean_charges_e": {"V": 0.82, "W": -0.38, "Mo": -0.06}, "mean_basin_volumes_Å3": {"V": 10.1, "W": 17.6, "Mo": 15.2}}, "ground_state": {"method": "r²SCAN", "program": "our DFT code", "energy_above_hull_meV_per_atom": 17, "magnetic_order": "none"}, "notes_on_the_results": {"notes": ["The remaining notes are on the crystal's structure and ground state.", "Another structure of this formula, one from OQMD in space group F-43m, lies 15 meV per atom below the crystal."]}, "run_times": {"this_property": ["Our DFT code, r²SCAN single point with Bader charges (4 atoms, 15×15×15 k-mesh): 21 s on 4 vCPUs (Intel Xeon)."]}}